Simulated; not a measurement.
{"fragment": "NiCp(NO)", "formula": "NiC5H5NO", "covered_by": "Si*, 3 in the cell, or 2.6 a nm²", "abbreviations": {"Cp": "cyclopentadienyl, C5H5"}, "face": "NiSi(111)", "about": "Part of a network of reactions for the thermal atomic layer deposition of NiSi on itself. The slab was cut from the crystal at rev-vdW-DF2's lattice (a = 5.156, b = 3.364, c = 5.600 Å), and is 8.2 Å thick, with its lowest 57% of atoms held and Ni and Si outermost. In rev-vdW-DF2 it had the lowest surface energy, by only 1 to 3%, of 39 endings of 9 low-index faces that aren't polar, each in its smallest cell, at chemical potentials midway between those of the film's equilibria with its two neighbouring solids. In rev-vdW-DF2's tests of this slab with Cl, CO and an adatom, a finer k-mesh than the energies' moved an energy of adsorption by up to 0.01 eV (0.8%), a wider cell (where the site was the same) by 0.009 eV (0.7%), and more held layers by 0.03 eV (2.3%), where the percentages are of those energies' mean size.", "method": "Plane-wave PAW DFT in our DFT code. rev-vdW-DF2 made the structures and vibrations, from starts that learned potentials proposed, and r²SCAN+rVV10, optB88-vdW and RPBE are single points on those structures. optB88-vdW is close kin to rev-vdW-DF2, so their agreement shows little. RPBE has no dispersion, so it binds large fragments too weakly, to the slab and to each other. A star marks what is adsorbed. Energies are electronic, with no zero-point energy unless they say so. PET-MAD ran with D3 dispersion. The slab is Ni42Si48, with its lowest 51 atoms held, in a cell of 1.16 nm² by 25 Å, with a dipole correction. Its k-mesh is 2×2 shifted for structures and 3×3 shifted for energies, which are extrapolated from a Gaussian smearing of 0.2 eV. Each energy had a search for lower electronic states. rev-vdW-DF2's also tested for a magnet, and the other methods have spin only where it found one. In a bond or a structure the slab's atoms are marked (s) and the layer's (l), and z is from the slab's highest atom under the layer alone. Atoms count as bonded within 1.22 times the sum of their covalent radii plus 0.1 Å, and hollows of different stacking aren't told apart. Wavenumbers are with the slab held still, so by the reduced mass the stretch of a bond to one of its atoms is too low, by up to about half where that atom is much the lighter. The layer is held still too, so the stretch of a heavy atom's bond to one of its light atoms can be several times too low. The layer serves as the surface. Its atoms stay near their places in the lowest arrangement found in which all touch the slab, and none of the slab's moves by over about 1.8 Å. Each energy is taken against that layer alone. Whatever the equation names is added to the whole layer. Whether such a layer would form, or last at a process's temperature, isn't tested here.", "the_layer_alone_in_rev-vdW-DF2": {"copies_by_their_bonds": {"Si to 2 Ni and 3 Si": 3}}, "known_errors": ["Against 9 binding energies of H, O and small molecules on Ru, Rh and Ir, derived from measurements, the mean absolute error was 0.33 eV (29% of the mean size) in rev-vdW-DF2, 0.49 (43%) in r²SCAN+rVV10, 0.33 (29%) in optB88-vdW and 0.29 (25%) in RPBE. In rev-vdW-DF2, all of them were too strong. RPBE's error is mostly that of NH₃ and two alkanes, which it binds too weakly or not at all. In rev-vdW-DF2, 7 differences between them of over 0.2 eV (0.61 on average) were 25% off, and 100% had the right sign. So rev-vdW-DF2 missed our pass mark (0.2 eV and 25%, with differences under 50% off and 85% right in sign). Trends between faces are barely tested. No measured case had a halogen, a precursor or a large ligand, or was on Mo or a compound.", "In all 26 whole reactions that were checked against tabulated enthalpies (of metal halides, carbonyls and RuO₄), all four methods put the way from the gaseous precursor to the film too far uphill, by a mean 1.6 to 1.9 eV a molecule (47% to 57% of the mean size). Their spread doesn't show this error, and how it's shared among the steps is unknown.", "That check is of clean faces. Among spectators only two values were checked, water's binding among O on Ru and CO's barrier to burning among O on Rh (with 0.44 of a layer, against the measured 0.5), and the mean absolute error was 0.18 eV (20% of the mean size) in rev-vdW-DF2, 0.33 (37%) in r²SCAN+rVV10, 0.18 (21%) in optB88-vdW and 0.27 (30%) in RPBE. These are too few for a pass.", "A lower arrangement may exist. A fragment that is no step's reactant has seldom had such a start.", "Of 161 random states and tops on covered faces, a search twice as long from another seed found one lower by over 0.1 eV for 29 (18%), by 1.12 eV at most, and only a higher one for 25. It found one for 1 of the 2 that had none.", "In 14 random cases with no spin in the narrower cells, VASP's r²SCAN+rVV10 gave the saddles' heights over their two ends within 0.008 eV of this program's on average (1.0% of their mean size), and 0.04 eV at worst."], "search": "The learned potential PET-MAD relaxed 112 starts, and then 96 changes to the lowest. The starts brought the free molecule down onto the layer, and as that could bond its centre to the surface, 72 more were docked. Another learned potential relaxed the lowest again, with more starts. DFT relaxed 5 of the proposed structures.", "reaction": "NiCp(NO)(g) → NiCp(NO)*", "its_energy_eV": {"covered": {"rev-vdW-DF2": -1.89, "r²SCAN+rVV10": -2.32, "optB88-vdW": -1.97, "signs": "agree"}, "clean": {"rev-vdW-DF2": -2.77, "r²SCAN+rVV10": -3.27, "optB88-vdW": -2.86, "RPBE": -1.33}}, "rise_from_the_clean_face_eV": {"rev-vdW-DF2": 0.88, "r²SCAN+rVV10": 0.95, "optB88-vdW": 0.88, "signs": "agree"}, "in_rev-vdW-DF2": {"bonded": "Ni to 1 Ni and 2 Si; N to 2 Si; O to 1 Si", "bonded_on_the_clean_face": "Ni to 1 Ni and 2 Si; N to 2 Si; O to 1 Si", "bonds_to_the_slab_Å": {"Ni1–Si(s)": [2.37, 2.55], "Ni1–Ni(s)": [2.6], "N12–Si(s)": [1.81, 1.86], "O13–Si(s)": [1.78]}, "own_bonds_Å": {"Ni1–C2": 2.13, "Ni1–C4": 2.05, "C2–C4": 1.45, "Ni1–C6": 2.12, "C4–C6": 1.44, "Ni1–C8": 2.13, "C6–C8": 1.41, "Ni1–C10": 2.16, "C2–C10": 1.41, "C8–C10": 1.44, "Ni1–N12": 1.98, "N12–O13": 1.46}, "bader_charge_e": -1.93, "bader_charges_e": {"Ni1": 0.39, "C2": -0.09, "C4": -0.12, "C6": -0.09, "C8": -0.09, "C10": -0.09, "N12": -1.25, "O13": -0.92}, "work_function_eV": {"the_layer_alone": 4.85, "with_it": 4.43}, "structure_Å": "Ni1 0.00 0.00 1.65; C2 1.27 -1.09 2.98; H3 1.99 -1.84 2.67; C4 1.49 0.34 3.02; H5 2.43 0.84 2.80; C6 0.30 0.96 3.52; H7 0.16 2.03 3.68; C8 -0.67 -0.05 3.68; H9 -1.71 0.10 3.96; C10 -0.07 -1.32 3.36; H11 -0.58 -2.28 3.36; N12 -1.67 -0.41 0.68; O13 -2.67 -1.32 1.24; Si(s) -0.58 -1.18 -0.54; Ni(s) 1.55 -0.57 -0.35; Si(s) 0.63 1.62 0.05; Si(s) -2.37 0.94 -0.39; Si(s) -3.53 -1.82 -0.25"}, "doubts": ["Some of these results are doubtful; see the notes after them."], "notes_on_the_results": {"doubts": ["In rev-vdW-DF2 1 of 5 starts of NiCp(NO)* didn't stay as they were. The lowest of those became Ni(Cp)* + NO*, 0.60 eV below the given state, which may be short-lived."]}, "run_times": ["a search for a fragment's layers with the learned potential PET-MAD (111 atoms): 1,681 s on 16 vCPUs (AMD EPYC).", "anneals by molecular dynamics, and relaxations with a learned potential, and not DFT (93 atoms): 109 s on one shared H100.", "relaxations with a learned potential, and not DFT, 2 runs (93 to 106 atoms): 1 to 16 s each on one shared H100.", "rev-vdW-DF2 relaxation of a slab in our DFT code, 8 runs (93 to 106 atoms): 56 to 1,053 s each on 16 vCPUs (AMD EPYC, Intel Xeon).", "rev-vdW-DF2 single point on a slab in our DFT code, with a search for lower electronic states, 3 runs (93 to 106 atoms): 19 to 424 s each on 16 vCPUs (AMD EPYC).", "a search for a fragment's poses with the learned potential PET-MAD (106 atoms): 1,914 s on 16 vCPUs (Intel Xeon).", "r²SCAN+rVV10 single point on a slab in our DFT code, with a search for lower electronic states, 2 runs (93 to 106 atoms): 116 to 360 s each on 16 vCPUs (AMD EPYC, Intel Xeon).", "optB88-vdW single point on a slab in our DFT code, with a search for lower electronic states, 2 runs (93 to 106 atoms): 39 to 81 s each on 16 vCPUs (AMD EPYC, Intel Xeon).", "RPBE single point on a slab in our DFT code, with a search for lower electronic states, 2 runs (93 to 106 atoms): 47 to 90 s each on 16 vCPUs (AMD EPYC, Intel Xeon).", "rev-vdW-DF2 force constants of an adsorbate by finite differences in our DFT code, 3 runs (106 atoms): 345 to 1,588 s each on 16 vCPUs (AMD EPYC, Intel Xeon)."]}